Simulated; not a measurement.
{"formula": "VFeRuGe", "space_group": "F-43m", "property": "magnetic ground state among collinear orders", "method": {"name": "r²SCAN", "program": "dft", "known_error": "On metals of V to Ni other than oxides and halides in our tests, it told rightly whether a magnet has a net moment or is an antiferromagnet in 82 of 96, made strong magnets' net moments 14% too large on average, and gave moments to 13 of 22 that have no magnetic order. Its competing phases and elements may have used any of our builds. Put on one zero, their energies agreed within 0.13 meV per atom in nine of ten, but about one magnetic run in fifty ended in another state."}, "notes": ["The moments are spins alone, and a site's is that within a sphere whose radius is about 0.4 of its atom's shortest bond.", "r²SCAN puts the magnetic metals Cr, Fe and Co too low in energy beside many of their compounds, so one that has been made can seem unstable, most of all where that element is among its competing phases.", "Plain r²SCAN's moments in the antiferromagnetic metals that we tested were about right where the measured ones are large, but 1 to 2 μB too high where those are about 2 μB or less. Plain r²SCAN also gives moments, small or large, to many metals that have no magnetic order."], "caution": "Some of these results are doubtful; see the notes after them.", "values": {"magnetic_order": "antiferromagnetic", "kind_of_order_is_decided_in_this_method": true, "net_moment_μB_per_formula_unit": 0.0, "site_moments_μB": {"Fe": [2.24, -2.24], "Ru": [0.07, -0.07]}, "list_of_orders": [{"order": "the ground state's order (spins opposed in 2/3 of the Fe–Fe pairs at 4.15 Å and none at 5.87 Å)", "energy_meV_per_magnetic_atom": -176}, {"order": "spins opposed in 2/3 of the Fe–Fe pairs at 4.15 Å and 1/3 at 5.87 Å", "energy_meV_per_magnetic_atom": -149}, {"order": "spins opposed in half of the Fe–Fe pairs at 4.15 Å and all at 5.87 Å", "energy_meV_per_magnetic_atom": -32}, {"order": "parallel spins (1.4 μB on Fe)", "energy_meV_per_magnetic_atom": 0}]}, "structure": {"cell": {"a": 5.903}, "sites": [["V", "4a", 0, 0, 0], ["Fe", "4c", 0.25, 0.25, 0.25], ["Ru", "4d", 0.75, 0.75, 0.75], ["Ge", "4b", 0.5, 0.5, 0.5]], "relaxed_in": "r²SCAN", "starting_structure": "a calculated one from the Open Quantum Materials Database"}, "ground_state": {"method": "r²SCAN", "program": "dft", "energy_above_hull_meV_per_atom": 70}, "notes_on_the_results": {"notes": ["By their coarse meshes of k-points, the list's energies can be several meV off.", "Spins are opposed in 2/3 of the Fe–Fe pairs at 4.17 Å and in none at 5.90 Å. The spins form alternating (100) layers, 3.0 Å apart.", "This is the lowest state found from nine collinear starts. The list's distances and energies, per Fe, are from rougher runs with fewer k-points, on the structure relaxed from parallel spins. With the two compared states relaxed and with the full k-points, this state lies 198 meV per Fe below parallel spins. The list leaves out the state without moments, which lies at +301.", "In its magnetic order, a distortion strains the crystal by up to 3.0%, which is averaged out in the structure that is given."]}}